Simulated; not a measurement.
{"material": "amorphous Hf₈₃Lu₁₇ oxide", "nominal_atomic_percent": {"Hf": 28.47, "Lu": 5.83, "O": 65.69}, "how_its_cells_were_made": "The learned potential PET-MAD-S 1.6 cooled 6 melts of about 102 atoms (starting temperature 4100 to 4500 K) at 91 to 99 K/ps, with its pressure corrected to DFT's, to 45% of their starting temperature, and then to 300 K in a few ps. VASP, in r²SCAN+rVV10 without spin, then relaxed each glass's atoms and volume at 0 K. Springs kept the hot anions from pairing. So fast a quench leaves more disorder than a real glass has, and the composition may really crystallise or unmix.", "cell": "Number 4 of 6. One cell's values scatter about the glass's.", "atoms_in_the_cell": {"Hf": 29, "Lu": 6, "O": 67}, "structure": {"method": "A learned potential's quench, last relaxed in r²SCAN+rVV10 by our DFT code.", "cubic_cell_side_angstrom": 10.976, "positions_angstrom": {"Hf": [[1.82, 10.77, 9.47], [0.65, 2.25, 3.53], [9.76, 0.2, 8.11], [7.04, 9.69, 8.3], [1.84, 9.61, 2.24], [7.72, 2.68, 8.81], [9.82, 5.23, 4.41], [4.51, 9.96, 0.26], [5.28, 5.86, 2.15], [0.11, 7.87, 8.37], [4.94, 6.88, 9.74], [2.58, 6.37, 6.9], [2.83, 1.75, 1.03], [5.21, 3.52, 7.05], [8.73, 8.79, 5.41], [9.16, 10.73, 2.7], [7.74, 6.37, 8.2], [3.96, 3.79, 4.1], [1.94, 1.92, 6.62], [7.07, 0.51, 0.3], [5.62, 6.5, 5.4], [8.13, 3.06, 2.26], [10.08, 9.44, 10.93], [5.92, 9.07, 3.23], [10.46, 4.55, 8.06], [2.58, 7.08, 3.76], [0.85, 10.1, 5.63], [8.41, 7.04, 0.91], [5.43, 3.38, 0.08]], "Lu": [[0.17, 4.9, 1.28], [4.04, 9.49, 7.05], [2.44, 3.9, 9.27], [6.72, 0.71, 5.59], [3.77, 0.63, 4.06], [10.71, 2.21, 10.69]], "O": [[2.33, 2.77, 4.81], [3.3, 5.28, 2.86], [5.25, 10.29, 4.7], [9.49, 5.96, 2.13], [7.72, 10.08, 4.01], [3.98, 2.38, 2.65], [1.67, 7.6, 2.1], [0.32, 4.26, 3.39], [9.92, 7.38, 10.56], [9.14, 9.42, 9.06], [0.91, 0.31, 7.64], [10.03, 4.4, 6.16], [6.87, 7.84, 4.73], [3.42, 3.48, 0.16], [9.8, 1.64, 3.08], [9.55, 3.52, 0.97], [5.02, 5.43, 0.19], [8.99, 0.22, 0.63], [1.06, 6.03, 8.21], [6.64, 7.26, 1.94], [3.64, 10.18, 9.1], [6.24, 9.96, 10.12], [10.76, 0.2, 9.93], [7.08, 6.81, 10.03], [2.84, 0.07, 5.96], [8.37, 10.72, 6.65], [1.91, 8.35, 7.29], [4.59, 7.43, 3.46], [9.55, 7.12, 4.87], [6.39, 4.09, 1.75], [7.78, 8.12, 7.15], [8.34, 4.03, 3.93], [4.9, 1.24, 0.29], [7.32, 2.51, 10.86], [5.78, 10.73, 7.21], [1.92, 0.69, 2.91], [0.45, 4.23, 10.12], [5.47, 8.14, 8.24], [8.49, 4.54, 8.81], [3.58, 2.59, 7.71], [8.8, 8.85, 1.52], [2.01, 9.09, 4.25], [2.51, 10.67, 0.49], [9.77, 2.31, 8.56], [5.66, 5.04, 4.02], [3.98, 7.54, 5.94], [5.77, 3.59, 9.06], [1.07, 2.67, 1.49], [3.69, 5.72, 8.62], [3.95, 9.91, 2.38], [10.26, 9.9, 4.32], [9.68, 6.52, 7.88], [7.85, 0.64, 9.1], [10.46, 9.2, 6.86], [1.14, 3.42, 7.59], [6.23, 10.03, 1.52], [7.38, 1.22, 2.34], [4.12, 8.04, 0.07], [5.03, 2.32, 5.22], [1.57, 6.18, 5.19], [0.91, 8.96, 9.89], [6.95, 2.46, 6.98], [1.89, 1.76, 10.03], [6.41, 5.45, 6.95], [3.97, 4.87, 5.97], [0.04, 10.14, 1.67], [0.44, 1.13, 5.31]]}}, "density": {"method": "The volume that VASP's r²SCAN+rVV10 gave after the learned potential's quench.", "known_error": "It was 4% from the measured density (root mean square) in 45 oxide glasses and dense films.", "g_per_cm3": 9.17}, "thermal_conductivity": {"method": "Calculated by the harmonic theory of Allen and Feldman, in r²SCAN+rVV10 without spin, by our plane-wave PAW DFT code. That relaxed the cell's atoms again at its volume, to 0.003 eV/Å, and found its force constants by perturbation theory, at 500 eV and Γ. They were interpolated to 4×4×4 wavevectors, with the long-ranged forces of the Born charges. A mode's diffusivity sums its couplings to the others by the heat flux, and we gave that sum's delta function a Gaussian's standard deviation of 1.1 meV, which is four spacings of the lower half of the modes. The modes have Bose–Einstein statistics, and the structure is frozen at every temperature. Anharmonicity, the long free paths of sound waves, any electrons' heat and a film's interfaces are left out.", "known_error": "It usually reads low, and it failed its check on films. For about 55 bulk oxide glasses at room temperature, it gave a median 0.8 of the measured value, and 0.65 to 1.1 for eight in ten. About a quarter of those were measured as diffusivities, which we multiplied by our own heat capacities. For 19 oxide and nitride films the median was 0.8 too, but that range was 0.5 to 1.6, and it predicted the changes between one laboratory's films no better than assuming none. In–Zn and In–Ga–Zn oxides read 0.45 to 0.75, and no oxide of Hf or Zr could be checked. Other temperatures are nearly unchecked, and the cold values can be much lower still, as Si₃N₄'s was at 100 K.", "at_300_k_w_per_m_k": 0.756, "along_x_y_and_z_at_300_k_w_per_m_k": [0.756, 0.74, 0.772], "by_temperature_w_per_m_k": {"100 K": 0.379, "150 K": 0.517, "200 K": 0.623, "250 K": 0.7, "300 K": 0.756, "400 K": 0.825, "500 K": 0.864, "600 K": 0.887}}, "dielectric_response": {"method": "Perturbation theory in r²SCAN+rVV10 by our DFT code, on a shifted 2×2×2 mesh, with the ions' part from the harmonic modes at Γ. One soft mode can dominate that part in a cell.", "known_error": "These weren't themselves checked against measurements. In 356 oxide cells both constants were a median 2% above those of a method in VASP, whose static constant erred by about 25% against measured oxides. That one was 1.6 to 1.8 times too high for five of nine films with much La or Zr, and only 0.4 to 0.6 of the four highest measured constants, those of Nb₂O₅, SrTa₂O₆, LaLuO₃ and a bismuth borate.", "electronic_dielectric_constant": 4.16, "static_dielectric_constant": 16.7, "mean_born_charges_e": {"Hf": 4.88, "Lu": 3.78, "O": -2.45}}, "run_times": ["r²SCAN+rVV10 relaxation, perturbation theory with a field and Allen–Feldman sums in our DFT code (102 atoms): 978 s on 16 vCPUs (AMD EPYC)."]}